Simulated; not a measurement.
{"formula": "HgZnSe2", "space_group": "I-42d", "property": "point defect", "of": {"defect": "Li on Hg's site"}, "method": {"name": "r²SCAN+rVV10 supercell at one k-point, searched from several starting structures in PBEsol, corrected for its size, and set against HSE06's band edges", "program": "VASP 6.6.1, with our DFT code for the band edges and the permittivity, and pydefect 0.10.1 for the correction", "known_error": "Twenty-four acceptors' levels were 0.26 eV from measured ones on average, and mostly too deep; formation energies were 0.5 eV off for Schottky and Frenkel pairs, nearly all in halides, and a like calculation of neutral oxygen vacancies was 0.8 eV off."}, "notes": ["Only the nearest neighbours are listed, so longer bonds may be left out."], "caution": "Some of these results are doubtful; see the notes after them.", "structure": {"cell": {"a": 5.914, "c": 11.631}, "sites": [["Hg", "4a", 0, 0, 0], ["Zn", "4b", 0, 0, 0.5], ["Se", "8d", 0.2815, 0.25, 0.125]], "relaxed_in": "r²SCAN+rVV10", "starting_structure": "a calculated one from the Alexandria database"}, "values": {"host_band_gap_eV": 1.0, "stable_charges": [0, -1], "transition_levels": [{"charges": "0/-1", "above_valence_band_eV": 0.02, "below_conduction_band_eV": 0.98, "kind": "shallow acceptor"}], "formation_energy_with_fermi_level_at_valence_band_top_eV": {"+1": 1.08, "0": 0.67, "-1": 0.69}, "formation_energy_with_fermi_level_in_mid_gap_eV": 0.19, "growth_for_these_energies": {"favours_the_defect": "most", "chemical_potentials_from_elements_at_0_K_eV": {"Li": -2.13, "Hg": -0.51}, "in_equilibrium_with": ["the phases into which the crystal would decompose, in its place", "elemental Se", "solid HgSe from the Materials Project", "solid Li₂Se from the Materials Project"]}}, "ground_state": {"method": "r²SCAN+rVV10", "program": "our DFT code", "energy_above_hull_meV_per_atom": 17, "magnetic_order": "none"}, "notes_on_the_results": {"notes": ["Charges from +1 to −1 were calculated, in a supercell of 48 atoms whose images lie 11.0 Å apart. There, at one mean-value k-point, away from Γ, VASP relaxed ten defect structures with PBEsol, and then, with r²SCAN+rVV10, the best at each charge that the defect held. A relaxation stops, often at its first step in the second functional, once it is predicted to gain under 4 meV more in the first or 8 meV in the second, and that gain is counted. One that runs out of steps may have up to 50 meV left. The size correction (after Kumagai and Oba) uses a static permittivity of 14.5 to 17.3 by axis, from our DFT code's perturbation theory with r²SCAN. That functional gives this crystal a direct gap of only 0.48 eV, so the permittivity is a rough one, from a coarse k-mesh that avoids the points of high symmetry.", "Aligned by the mean electrostatic potential, HSE06's valence-band top lies 0.28 eV below r²SCAN+rVV10's, and its conduction-band bottom 0.29 eV above r²SCAN+rVV10's, whose gap is 0.44 eV with the supercell's settings. These values leave out spin–orbit coupling, which narrows the ground state's gap by 0.08 eV. Unless it is said below, a deep level stays put while those edges move, so its depth changes by that edge's shift.", "The level (0/−1) is shallow: no deeper state of its hole was found by a search that began in PBEsol, and a hydrogen-like model with a calculated band mass of 0.34 free-electron masses binds it by roughly 0.02 eV. No positive state was found to be stable in the gap (though the crossing (+1/−1) lies only 0.19 eV inside the valence band).", "At a charge of −1, it has 4 Se at 2.53 Å, where Hg had 4 Se at 2.66 Å.", "At a charge of +1 it or the atoms near it can rearrange, but the best such structure that was found misses being stable by 0.41 eV where it comes nearest: it has 4 Se at 2.39 to 2.52 Å, where Hg had 4 Se at 2.66 Å, and lies 0.5 Å off the site, and one Se atom has moved 1.1 Å off its site, and two Se have formed a bond of 2.43 Å.", "These energies put the crystal 17 meV per atom above its competing phases of other formulas, which is within the functional's error, so it is taken as level with them, which narrows the chemical potentials' range or fixes them.", "With the Fermi level less than 0.31 eV below the conduction-band bottom its energy is below zero, so it would form until it had pushed the Fermi level back.", "The remaining notes are on the crystal's structure and ground state.", "Only estimates put some other structures of this formula higher, so one may still be lower. They rest partly on a stored DFT result in our DFT code's r²SCAN, shifted by a fit to the scale of our DFT code's r²SCAN+rVV10, and partly on a structure that a learned potential relaxed, and DFT didn't.", "In r²SCAN+rVV10, a gap as narrow as this crystal's is often half the real one, or less."]}, "run_times": {"this_property": ["Our DFT code, r²SCAN single point, 2 runs (8 atoms): 8 s (75 k-points) and 15 s (200 k-points) on 4 vCPUs (AMD EPYC).", "Our DFT code, r²SCAN single point with band energies, 2 runs (8 atoms, 147 k-points): 8 s (bands at 3 k-points) and 23 s (bands at 70 k-points) on 4 vCPUs (AMD EPYC).", "Our DFT code, HSE06 single point (8 atoms, 75 k-points): 44 s on 16 vCPUs (Intel Xeon).", "Our DFT code, r²SCAN single point with band energies (8 atoms, 5×5×5 k-mesh, bands at 4 k-points): 14 s on 4 vCPUs (Intel Xeon).", "Our DFT code, r²SCAN DFPT permittivity and Born charges with their ground state (8 atoms, 75 k-points): 23 min on 4 vCPUs (Intel Xeon).", "Our DFT code, r²SCAN DFPT Γ-point phonons with their ground state (8 atoms, 75 k-points): 12 min on 16 vCPUs (Intel Xeon).", "pydefect, finite-size charge corrections, 9 runs: 2 to 3 s each on 4 vCPUs (AMD EPYC), summing to 22 s.", "Its runs, timed or not, include those on the perfect crystal, and any on an element, but not those behind its hull of competing phases."]}}